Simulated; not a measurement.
{"formula": "K2MoO4", "space_group": "C2/m", "property": "band gap under pressure", "method": {"name": "r²SCAN, from cells of slightly less and more volume with the shape and atoms relaxed, at 0 K", "program": "dft", "known_error": "In our tests of r²SCAN on nine mostly stiff crystals without moments, the gap's dE/d ln V was on average 1.0 eV from the measured one and its dE/dP 7 meV per GPa, though a soft crystal's error per GPa can be many times that."}, "notes": ["The remaining notes are on the crystal's structure and ground state.", "In a wide-gap oxide of Ti, V, Nb, Ta, Mo or W, the gap in r²SCAN is typically 0 to 15% below the measured edge of absorption, by our tests."], "caution": "Some of these results are doubtful; see the notes after them.", "structure": {"cell": {"a": 12.344, "b": 6.052, "c": 7.513, "beta": 115.57}, "sites": [["K", "4i", 0.01, 0, 0.2352], ["K", "4i", 0.3443, 0, 0.2521], ["Mo", "4i", 0.3246, 0, 0.7751], ["O", "4i", 0.1682, 0, 0.6188], ["O", "4i", 0.4122, 0, 0.6405], ["O", "8j", 0.1422, 0.2616, 0.0746]], "relaxed_in": "r²SCAN", "starting_structure": "a measured one from the Crystallography Open Database"}, "values": {"gap_slope_with_pressure_meV_per_GPa": 11.1, "gap_slope_with_log_volume_eV": -0.35, "least_direct_gap_slope_with_log_volume_eV": -0.18, "hydrostatic_bulk_modulus_GPa": 31.9}, "ground_state": {"method": "r²SCAN", "program": "dft", "energy_above_hull_meV_per_atom": 0, "band_gap_eV": 4.78, "magnetic_order": "none"}, "notes_on_the_results": {"notes": ["With 2% less and more volume (steps of 0.02 in ln V), and the shape and atoms relaxed, the pressure changes by +0.67 and −0.61 GPa, which is a bulk modulus of 31.9 GPa. Each 1% of volume changes a by 0.28%, b by 0.46% and c by 0.38%, and the angles too.", "The r²SCAN gap changes by +8 meV when squeezed and by −6 meV when stretched, so dE/d ln V is −0.35 eV and dE/dP is 11.1 meV per GPa.", "The least direct gap changes by +4 meV when squeezed and by −3 meV when stretched, so its dE/d ln V is −0.18 eV and its dE/dP is 5.5 meV per GPa.", "A slope of under 1 eV in the volume is within the method's error, so even its sign is unsure."]}, "run_times": {"this_property": ["r²SCAN relaxation in a fixed cell, 7 runs (14 atoms, 180 k-points): from 15 s (3 steps) to 25 s (5 steps) on 16 vCPUs (AMD EPYC), summing to 2.2 min.", "r²SCAN single point with band energies, 3 runs (14 atoms, 36 k-points, bands at 52 k-points): 15 to 16 s each on 4 vCPUs (AMD EPYC), summing to 46 s.", "Together these used 38 vCPU-minutes."]}}